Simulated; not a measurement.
{"formula": "V2Fe3Al3", "space_group": "Immm", "property": "Bader charges", "method": {"name": "r²SCAN, with Bader's analysis of the density", "program": "our DFT code", "known_error": "In our tests on over 100 crystals, our DFT code's and VASP's mean charges of an element differed by 0.01 e in the median, and by about 0.3 e at most, in perchlorates, where our DFT code's match a calculation with all the electrons."}, "notes": ["Sites are numbered by element in the order of the structure's list, and are given only where an element's atoms differ by 0.05 e or more.", "A Bader charge is not an oxidation state: in a salt it's usually smaller, and in an alloy it also counts how the atoms share the space.", "Our own script averages the atoms' charges, and gives any maximum of the density on a bond between two like atoms of a non-metal or metalloid to those atoms.", "Electrons between the atoms, as in an electride, count as an atom's unless the density has a maximum there.", "The remaining notes are on the crystal's structure and ground state.", "r²SCAN puts the magnetic metals Cr, Fe and Co too low in energy beside many of their compounds, so one that has been made can seem unstable, most of all where that element is among its competing phases.", "r²SCAN can give a metal moments that are too large, or that the real one lacks, and can choose the wrong order."], "values": {"mean_charges_e": {"V": 0.44, "Fe": -1.51, "Al": 1.22}, "charges_of_unlike_sites_e": {"Fe1": -1.76, "Fe2": -1.39, "Al1": 1.3, "Al2": 1.17}, "mean_basin_volumes_Å3": {"V": 11.8, "Fe": 17.8, "Al": 8.6}}, "structure": {"cell": {"a": 3.01, "b": 4.163, "c": 16.368}, "sites": [["V", "4i", 0, 0, 0.2577], ["Fe", "2a", 0, 0, 0], ["Fe", "4j", 0.5, 0, 0.372], ["Al", "2c", 0.5, 0.5, 0], ["Al", "4j", 0.5, 0, 0.1211]], "relaxed_in": "r²SCAN", "starting_structure": "a calculated one from the Alexandria database"}, "ground_state": {"method": "r²SCAN", "program": "our DFT code", "energy_above_hull_meV_per_atom": 64, "magnetic_order": "antiferromagnetic"}, "run_times": {"this_property": ["Our DFT code, r²SCAN single point with Bader charges (16 atoms, 432 k-points, spin-polarised): 48 s on 16 vCPUs (AMD EPYC)."]}}